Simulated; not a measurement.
{"formula": "CaMg3GeN4", "space_group": "Cm", "property": "point defect", "of": {"defect": "Al on Mg's site", "site": ["Mg", "2a", 0.7895, 0, 0.152]}, "method": {"name": "r²SCAN supercell at one k-point, searched from several starting structures in PBEsol, corrected for its size, and set against HSE06's band edges", "program": "VASP 6.6.1, with our DFT code for the band edges and the permittivity, and pydefect 0.10.1 for the correction"}, "notes": ["Only the nearest neighbours are listed, so longer bonds may be left out.", "The remaining notes are on the crystal's structure and ground state.", "The gap in r²SCAN is typically 20 to 30% too narrow, by our tests."], "caution": "Some of these results are doubtful; see the notes after them.", "values": {"host_band_gap_eV": 2.32, "stable_charges": [1, 0], "transition_levels": [{"charges": "+1/0", "above_valence_band_eV": 2.3, "below_conduction_band_eV": 0.02, "kind": "shallow donor"}], "formation_energy_with_fermi_level_at_valence_band_top_eV": {"+1": -1.09, "0": 1.21, "-1": 3.79}, "formation_energy_with_fermi_level_in_mid_gap_eV": 0.07, "growth_for_these_energies": {"chemical_potentials_from_elements_at_0_K_eV": {"Al": -2.88, "Mg": -1.26}, "in_equilibrium_with": ["the phases into which the crystal would decompose, in its place", "solid Mg₃N₂ from the Materials Project", "solid Ca₄GeN₄ from the Materials Project", "solid MgGeN₂ from the Materials Project", "solid Ca₃GeN₃ from OQMD", "solid CaMg₂Al₂N₄ from our own calculations"]}}, "structure": {"cell": {"a": 11.378, "b": 3.296, "c": 8.249, "beta": 131.99}, "sites": [["Ca", "2a", 0, 0, 0], ["Mg", "2a", 0.1413, 0, 0.7886], ["Mg", "2a", 0.3381, 0, 0.5367], ["Mg", "2a", 0.7895, 0, 0.152], ["Ge", "2a", 0.5856, 0, 0.3785], ["N", "2a", 0.1395, 0, 0.5378], ["N", "2a", 0.3815, 0, 0.1127], ["N", "2a", 0.5566, 0, 0.8377], ["N", "2a", 0.7257, 0, 0.333]], "relaxed_in": "r²SCAN", "starting_structure": "a calculated one, made by putting other elements into a structure from the Materials Project or the Crystallography Open Database and relaxing it with the learned potential PET-OMat"}, "ground_state": {"method": "r²SCAN", "program": "our DFT code", "energy_above_hull_meV_per_atom": 47, "magnetic_order": "none"}, "notes_on_the_results": {"notes": ["Charges from +1 to −1 were calculated, in a supercell of 72 atoms whose images lie 10.6 Å apart. There, at one mean-value k-point, away from Γ, VASP relaxed 13 defect structures with PBEsol, and then, with r²SCAN, the best at each charge that the defect held. A relaxation stops, often at its first step in the second functional, once it is predicted to gain under 4 meV more in the first or 8 meV in the second, and that gain is counted. One that runs out of steps may have up to 50 meV left. The size correction (after Kumagai and Oba) uses a static permittivity of 10.5 to 15.8 by axis. Of three sites it is on the one that is lowest at a charge of +1, by 0.01 and 0.01 eV in PBEsol. Its other charges were started only there, and on another site its levels may differ.", "Aligned by the mean electrostatic potential, HSE06's valence-band top lies 0.59 eV below r²SCAN's, and its conduction-band bottom 0.12 eV above r²SCAN's, whose gap is 1.62 eV with the supercell's settings. Unless it is said below, a deep level stays put while those edges move, so its depth changes by that edge's shift.", "The level (+1/0) is shallow: no deeper state of its electron was found by a search that began in PBEsol, and a hydrogen-like model with a calculated band mass of 0.27 free-electron masses binds it by roughly 0.02 eV. No negative state was found to be stable in the gap (though the crossing (+1/−1) lies only 0.11 eV inside the conduction band).", "At a charge of +1, it has 4 N at 1.91 Å, where Mg had 4 N at 2.05 to 2.13 Å.", "At a charge of −1 it or the atoms near it can rearrange, but the best such structure that was found misses being stable by 0.25 eV where it comes nearest: it has 4 N at 1.89 to 1.92 Å, where Mg had 4 N at 2.05 to 2.13 Å, and one N atom has moved 1.1 Å towards the defect's site.", "By these energies the crystal can't form from N₂ at 1000 K and 1 bar (−1.03 eV for N), so, of the growths that its competing phases allow, the one that needs the least of that gas is taken, whether or not it is the best. These energies put the crystal 23 meV per atom above its competing phases of other formulas, which is within the functional's error, so it is taken as level with them, which narrows the chemical potentials' range or fixes them.", "At a charge of −1 the extra electrons spread widely from each of the search's usual starting structures that settled in PBEsol, whose conduction band lies too low. So four distorted starting structures were relaxed again at a k-point where that band lies 0.77 eV higher. The lowest structure that kept those electrons localised was relaxed in r²SCAN at the usual k-point, and kept them there too.", "With the Fermi level less than 1.09 eV above the valence-band top its energy is below zero, so it would form until it had pushed the Fermi level back.", "The remaining notes are on the crystal's structure and ground state.", "The crystal lies 47 meV per atom above another structure of this formula, one built by analogy with a form of CaMg₃SiN₄, in space group I4_1/a."], "on_the_method": {"known_error": "Twenty donors' levels were 0.15 eV from measured ones on average, but the seven deeper than 0.1 eV were 0.4 off and the worst 1.4; formation energies were 0.5 eV off for Schottky and Frenkel pairs, nearly all in halides, and a like calculation of neutral oxygen vacancies was 0.8 eV off."}}, "run_times": {"this_property": ["Our DFT code, r²SCAN single point (9 atoms, 81 k-points): 13 s on 4 vCPUs (Intel Xeon).", "Our DFT code, HSE06 single point with band energies (9 atoms, 81 k-points, bands at 2 k-points): 62 s on 16 vCPUs (Intel Xeon).", "Our DFT code, r²SCAN single point with band energies (9 atoms, 192 k-points, bands at 4 k-points): 18 s on 4 vCPUs (Intel Xeon).", "Our DFT code, r²SCAN DFPT Γ-point phonons, permittivity and Born charges with their ground state (9 atoms, 144 k-points, further k-points of its own for the field's response): 4.3 min on 4 vCPUs (Intel Xeon Platinum 8259CL).", "pydefect, finite-size charge corrections, 13 runs: 2 s each on 4 vCPUs, summing to 26 s.", "Its runs, timed or not, include those on the perfect crystal, and any on an element, but not those behind its hull of competing phases."]}}